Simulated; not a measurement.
{"formula": "MnIr2", "space_group": "Cm", "property": "surface energy and work function", "of": {"face": "(0 0 1)", "terminations": ["Ir, with Mn at 0.30 Å beneath it as cut", "Ir, with Ir at 0.32 Å and Mn at 2.05 Å beneath it as cut"]}, "method": {"name": "r²SCAN on a slab", "program": "dft", "known_error": "In our r²SCAN tests on four faces of Fe and Ni, work functions were 0.25 to 1.0 eV too low, and Fe's mean surface energy matched measurement; other magnets' are untested."}, "notes": ["Those differ slightly, which adds to the error of any difference between the runs, and can by itself fail a check.", "The slab was started in the crystal's magnetic order, and no other was tried at the face.", "The surface stress is rough: in our test on one face of a metal, it went from 0.8 to 1.9 N/m with the mesh and the thickness.", "The moments are sizes, for each element's outermost atoms, however deep those lie. Each is within a sphere whose radius is about 0.4 of its atom's shortest bond, so a change in that bond at the face changes the value by that alone.", "The cut breaks 29.7 Ir–Ir (2.70 to 2.74 Å) and 22.3 Mn–Ir (2.66 to 2.74 Å) bonds per nm², for the two new faces together.", "The slab's two sides differ, so its energy and stress are their means, and any pair of numbers is in the order of the terminations.", "The slab is bare and stoichiometric. A learned potential (PET-OMat) chose its cut and starting positions, from which r²SCAN relaxed it, with its middle held. A reconstruction may have been missed, and no other thickness was tried.", "The values leave out spin–orbit coupling.", "The remaining notes are on the crystal's structure and ground state.", "r²SCAN can give a metal moments that are too large, or that the real one lacks, and can choose the wrong order.", "r²SCAN's large moments on Mn made several metals' volumes over 5% too large in our tests."], "caution": "The crystal's structure or ground state is in some doubt; see the notes after the results.", "values": {"mean_surface_energy_J_per_m2": 2.49, "work_function_eV": [4.86, 5.29], "mean_tensile_surface_stress_averaged_over_directions_N_per_m": 2.9, "outer_atoms_move_out_from_slab_middle_A": [{"Ir": -0.13}, {"Ir": -0.11}], "moment_within_spheres_of_topmost_atoms_μB": [{"Mn": 3.88}, {"Mn": 3.64}], "their_moment_within_spheres_in_the_crystal_μB": [{"Mn": 3.6}, {"Mn": 3.69}]}, "structure": {"cell": {"a": 9.834, "b": 2.737, "c": 6.424, "beta": 103.56}, "sites": [["Mn", "2a", 0, 0, 0], ["Mn", "2a", 0.3246, 0, 0.6611], ["Ir", "2a", 0.0494, 0, 0.6126], ["Ir", "2a", 0.3836, 0, 0.2775], ["Ir", "2a", 0.6603, 0, 0.3284], ["Ir", "2a", 0.7216, 0, 0.9413]], "relaxed_in": "r²SCAN", "starting_structure": "a calculated one from the Alexandria database", "slab": {"atoms": 24, "thickness_A": 12.5, "surface_cell": {"a": 5.11, "b": 5.47, "gamma": 105.9}}}, "ground_state": {"method": "r²SCAN", "program": "dft", "energy_above_hull_meV_per_atom": 46, "magnetic_order": "antiferromagnetic"}, "notes_on_the_results": {"notes": ["Another cut of this face gives 2.53 J/m², as the mean of its two sides.", "The remaining notes are on the crystal's structure and ground state.", "In its magnetic order, a distortion strains the crystal by up to 0.4% and shifts atoms by up to 0.03 Å, which is averaged out in the structure that is given."]}, "run_times": {"this_property": ["The learned potential PET-OMat, first guess at the structure, which DFT may not use (12 atoms): 11 s on 4 vCPUs (AMD EPYC).", "The learned potential PET-OMat, screening and relaxations of candidate slabs, 3 runs (at most 96 atoms): from 49 s (1 face) to 5.0 min (14 faces) on 16 vCPUs (AMD EPYC), summing to 7.7 min.", "r²SCAN relaxation in a fixed cell (36 atoms, 35 k-points, spin-polarised, cell with vacuum, 6 steps): 6 s on one H100 GPU.", "r²SCAN relaxation in a fixed cell, 2 runs (spin-polarised, cell with vacuum, 5 steps): 99 s (36 atoms, 35 k-points) and 2.2 min (24 atoms, 56 k-points) on 16 vCPUs (Intel Xeon).", "r²SCAN single point (36 atoms, 80 k-points, spin-polarised, cell with vacuum): 3.7 min on 16 vCPUs (Intel Xeon).", "r²SCAN single point, 3 runs (spin-polarised): from 6 s (24 atoms, 110 k-points, cell with vacuum) to 7 s (12 atoms, 1,280 k-points) on one H100 GPU, summing to 20 s.", "r²SCAN single point (36 atoms, 80 k-points, spin-polarised, cell with vacuum): 17 min on 16 vCPUs (Intel Xeon 6975P-C).", "r²SCAN relaxation in a fixed cell, 3 runs (spin-polarised, cell with vacuum, 5 steps): from 94 s (24 atoms, 56 k-points) to 3.9 min (36 atoms, 42 k-points) on 16 vCPUs, summing to 8.2 min.", "r²SCAN single point, 4 runs (spin-polarised): from 1.9 min (24 atoms, 110 k-points, cell with vacuum) to 3.6 min (36 atoms, 90 k-points, cell with vacuum) on 16 vCPUs (Intel Xeon), summing to 10 min.", "Together these used 14 vCPU-hours and 26 s of an H100.", "These runs were for 6 cuts of its faces together."]}}